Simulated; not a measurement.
{"property": "formation energy and charge levels of a defect in a 2D semiconductor or insulator", "host": "monolayer antimonene (buckled honeycomb)", "formula": "Sb", "defect": "a vacancy on a site of Sb beside a vacancy on a site of Sb", "symbol": "v_Sb–v_Sb", "series": ["Atoms on a site of Sb, beside a vacancy on a site of Sb, in monolayer antimonene, with what is put in changing", "Monolayers with a vacancy on the site of an atom beside a vacancy on the site of an atom, with the host changing"], "method": "Plane-wave PAW DFT in our DFT code, on a free-standing monolayer that repeats only in its plane, with no symmetry and no vibrations. r²SCAN+rVV10 made 65 rough relaxations in a cell of 24 sites at one k-point, from different sites, remade bonds, random moves and net spins, and from the lowest neutral shapes among 120 relaxations in the learned potential PET-MAD and in another. r²SCAN+rVV10 relaxed the lowest few at each charge in the main cell of 72 sites at Γ, and HSE06, which has no dispersion here, relaxed the lowest few of those, and each charge's shape at the next. r²SCAN+rVV10 also tried HSE06's lowest. rev-vdW-DF2 relaxed only r²SCAN+rVV10's lowest, or failing that HSE06's. Each of these three functionals has its own lattice, which is held. Forces were brought under 0.025 eV/Å. The charges from −2 to +2 were tried. The screened hybrid is a single point on HSE06's structure. It is r²SCAN with a share of exact exchange that follows the sheet's calculated screening, from 7% at short range to 100% at long range. Spin–orbit coupling is only in the values that name it, which are single points with any moment along the normal. Each listed charge's lowest state in the main cell was tested by our DFT code's search for lower electronic states. A charged cell is corrected to a lone defect by our own form of the dielectric-slab correction (after Komsa and others, Phys. Rev. X 4, 031044), with r²SCAN+rVV10's static polarisabilities and the far atoms' potentials.", "lab_check_and_known_error": "This kind missed its lab check for levels, sites and ionisation energies, and passed it for the type of doping. The levels were measured by tunnelling in Mo and W dichalcogenides on substrates, while these sheets are free, and are themselves uncertain by 0.1 to 0.35 eV. With spin–orbit shifts added, HSE06's one-electron levels missed 21 measured depths by 0.30 eV on average (14% of the gap, against a mark of 10%), mostly by being shallower, and ordered 87% of clearly different pairs rightly. Its charge transition levels missed 12 by 0.29 eV (15%), the screened hybrid's by 0.27 (14%), and both ordered only 55% rightly. HSE06 had the measured type of doping in 24 of 26 cases, and the site, shape or spin in 10 of 14, some of them measured on thicker crystals, and two hosts' ionisation energies missed by 3% on average. Before doubtful measurements were set aside those were 25 of 29, 10 of 15 and, for three hosts, 6%. No formation energy was checked against a measurement. In r²SCAN+rVV10, and mostly in Mo and W dichalcogenides, a cell about twice as large moved formation energies and levels by 0.02 eV on average (under 1% of the mean energy or gap), though a shallow carrier's can move by 0.2. In that functional VASP repeated 49 formation energies to 0.02 eV on average (0.7% of their mean size), and 99 levels to under 0.01 eV (0.3% of the gap). In 59 cases from across this kind, a search with three times the starts found an HSE06 state that was over 0.1 eV lower (4% of a typical gap) at 10 of 195 charges, by up to 0.85 eV, though at none in a Mo or W dichalcogenide.", "definitions": "A defect counts as named while its guests stay near their sites and no other atom leaves its own by most of a bond. Other defects of the same atoms, such as swaps, weren't searched in full. Charge transition levels are thermodynamic, between the lowest shapes and spins found at each charge, and include the weakly screened energy of charging a sheet in vacuum. Of the band gaps, only the screened hybrid's and G₀W₀'s have that energy too, so a level just beyond another method's edge (a negative depth) can be inside a free sheet's gap. The screened hybrid's depths can be a few tenths of an eV too large, as its gap is mostly wider than G₀W₀'s and lacks spin–orbit coupling. A substrate or a dielectric would narrow the gap, and make donors and acceptors shallower. A carrier spreads over the cell if its mean weight on the outer half of the atoms is over 60% of that on all. A charge that is only such a carrier isn't counted, and a method that doesn't hold a charge has no value for its levels. A defect that is positive at mid-gap acts as a donor, and one that is negative as an acceptor, while a neutral one may still be a deep trap. There two charges are given where a level lies within 0.1 eV, and a neutral defect's spread carrier counts as given up. The screening length is 2π times the in-plane polarisability. One-electron levels are Kohn–Sham eigenvalues above that method's valence band, aligned by the far atoms with no charge correction. They're among the ten bands on either side of the last filled one, less those that spread over the cell. Without spin or spin–orbit coupling each holds two electrons. HSE06's solid reservoirs have r²SCAN+rVV10's cells, which are scaled to its own minimum unless they hold layers, chains or molecules. In a limit that is rich in one of the host's elements, the monolayer sets the other's, and no further compound is considered. A method in which the monolayer is unstable against its elements has no such limits. Heights count from the bent sheet, and nearest atoms are in Å from the defect's middle, with z along the normal. Moments are Hirshfeld's. A small v is a vacancy.", "notes": ["At the charge +2, r²SCAN+rVV10 didn't hold a further hole at the defect.", "At the charge +1, HSE06 didn't hold a further hole at the defect.", "In HSE06 the level to the charge -2 lies well inside the conduction band, and isn't listed.", "In HSE06 the charge -1 is stable over less than 0.15 eV, which is within the method's error."], "host_values": {"lattice_constants_Å": {"HSE06": [4.08], "r²SCAN+rVV10": [4.071], "rev-vdW-DF2": [4.098]}, "bonds_in_HSE06_Å": {"Sb–Sb": [2.85]}, "band_gap_eV": {"HSE06": 1.8, "screened hybrid": 2.53, "r²SCAN+rVV10": 1.5, "rev-vdW-DF2": 1.22, "r²SCAN+rVV10 with spin–orbit coupling": 1.23, "G₀W₀ from r²SCAN, on HSE06's structure": 2.48}, "valence_band_from_the_vacuum_eV": {"HSE06": -5.24, "screened hybrid": -5.63, "r²SCAN+rVV10": -5.07, "rev-vdW-DF2": -4.96, "r²SCAN+rVV10 with spin–orbit coupling": -4.8}, "static_screening_length_in_r²SCAN+rVV10_Å": 31.1}, "formation_energy_when_neutral_eV": {"caution": "Some of these results are doubtful; see the notes after them.", "from solid Sb (R-3m)": {"HSE06": 1.99, "r²SCAN+rVV10": 1.78, "rev-vdW-DF2": 1.47}, "with Sb from the monolayer itself": {"HSE06": 2.11, "r²SCAN+rVV10": 2.16, "rev-vdW-DF2": 1.87}, "notes_on_the_results": {"caution": ["The defect overlaps its images, so this value depends on the cell's size. In r²SCAN+rVV10 it moves by +0.32 eV from Γ to the zone's boundary."]}}, "energy_to_part_it_into_its_two_neutral_defects_eV": {"HSE06": 1.54, "r²SCAN+rVV10": 1.4, "rev-vdW-DF2": 1.38}, "charge_with_the_Fermi_level_at_mid_gap": {"HSE06": "0", "screened hybrid": "0", "r²SCAN+rVV10": "0", "rev-vdW-DF2": "0"}, "charges_stable_within_the_gap": {"HSE06": [0, -1], "screened hybrid": [0, -1]}, "charge_transition_levels": [{"transition": "(0/-1)", "from_the_vacuum_eV": {"HSE06": -3.57, "screened hybrid": -3.65, "r²SCAN+rVV10": -3.65, "rev-vdW-DF2": -3.66, "r²SCAN+rVV10 with spin–orbit coupling": -3.66}, "above_the_valence_band_eV": {"HSE06": 1.68, "screened hybrid": 1.98, "r²SCAN+rVV10": 1.42, "rev-vdW-DF2": 1.29, "r²SCAN+rVV10 with spin–orbit coupling": 1.15}, "below_the_conduction_band_eV": {"HSE06": 0.12, "screened hybrid": 0.55, "r²SCAN+rVV10": 0.08, "rev-vdW-DF2": -0.07, "r²SCAN+rVV10 with spin–orbit coupling": 0.09}}], "agreement_of_the_methods": "HSE06, r²SCAN+rVV10 and rev-vdW-DF2 agree on the sign of the formation energy from the elements, and span 0.52 eV, or 26% of the largest. HSE06, screened hybrid, r²SCAN+rVV10 and rev-vdW-DF2 agree on its charge at mid-gap. From the vacuum, the 4 functionals' (0/-1) levels span 0.09 eV, or 5% of HSE06's gap.", "states": [{"charge": 0, "method": "HSE06", "net_spin_μB": 0, "structure": "A site of Sb is empty, and around it Sb–Sb is 3.05 Å, against 4.08 Å in the perfect sheet. A site of Sb is empty, and around it Sb–Sb is 3.05 Å, against 4.08 Å in the perfect sheet. The two sites are 2.85 Å apart. Of the host's atoms, these have drawn together: Sb–Sb from 4.08 to 3.05 Å (×2).", "one_electron_levels_in_the_gap_eV": {"HSE06": ["1.48: empty", "1.75: empty"], "r²SCAN+rVV10 with spin–orbit coupling": ["0.87 (×2): empty", "1.12 (×2): empty", "1.18 (×2): empty"]}, "nearest_atoms": ["Sb 1.42 2.58 -0.90", "Sb 2.95 -0.06 -0.90", "Sb -1.42 -2.58 0.91", "Sb -2.95 0.06 0.91", "Sb 0.71 -3.62 -0.79", "Sb -0.71 3.62 0.80", "Sb 2.78 -2.43 0.79", "Sb -2.78 2.43 -0.77", "Sb 5.14 0.75 0.72", "Sb -3.22 -4.08 -0.71", "Sb -5.14 -0.75 -0.70", "Sb 3.22 4.08 0.71"]}, {"charge": -1, "method": "HSE06", "net_spin_μB": 1, "structure": "A site of Sb is empty, and around it Sb–Sb is 3.11 Å, against 4.08 Å in the perfect sheet. A site of Sb is empty, and around it Sb–Sb is 3.46 Å, against 4.08 Å in the perfect sheet. The two sites are 2.85 Å apart. Of the host's atoms, these have drawn together: Sb–Sb from 4.08 to 3.11 Å. The sheet bends by 0.2 Å across the cell.", "largest_moments_μB": ["Sb 0.29", "Sb 0.29", "Sb 0.05", "Sb 0.05"], "one_electron_levels_in_the_gap_eV": {"HSE06": ["1.09: up, filled", "1.58: up, empty", "0.37: down, filled", "1.54: down, empty"], "r²SCAN+rVV10 with spin–orbit coupling": ["0.70: filled", "1.02 (×2): empty"]}, "charge_correction_eV": 0.61, "nearest_atoms": ["Sb -1.33 -2.56 0.85", "Sb -2.88 0.13 0.85", "Sb 1.27 2.73 -0.69", "Sb 3.00 -0.27 -0.69", "Sb -2.80 2.55 -0.76", "Sb 0.81 -3.70 -0.76", "Sb 2.88 -2.64 0.88", "Sb -0.84 3.82 0.88", "Sb -5.07 -0.69 -0.75", "Sb -3.13 -4.05 -0.75", "Sb 5.10 0.66 0.95", "Sb 3.12 4.09 0.94"]}], "run_times": ["r²SCAN+rVV10 single point in our DFT code (24 atoms): 11 s on 4 vCPUs (AMD EPYC).", "r²SCAN+rVV10 rough relaxations of the search, up to eight in turn, in our DFT code, 17 runs (22 atoms): 25 to 1,294 s each on 4 vCPUs (AMD EPYC, Intel Xeon).", "relaxations with a learned potential, and not DFT (22 atoms): 11 s on one shared H100.", "relaxations with the learned potential PET-MAD, and not DFT (22 atoms): 48 s on 16 vCPUs (Intel Xeon).", "r²SCAN+rVV10 single point in our DFT code, 5 runs (70 to 72 atoms): 31 to 258 s each on 16 vCPUs (AMD EPYC, Intel Xeon).", "r²SCAN+rVV10 relaxation in our DFT code, 10 runs (70 atoms): 112 to 595 s each on 16 vCPUs (AMD EPYC, Intel Xeon, Intel Xeon 6975P-C).", "HSE06 single point in our DFT code (72 atoms): 15 s on one H200.", "HSE06 relaxation in our DFT code, 3 runs (70 atoms): 375 to 861 s each on 16 vCPUs (AMD EPYC 9755, Intel Xeon, Intel Xeon 6975P-C).", "HSE06 relaxation in our DFT code, 8 runs (70 atoms): 17 to 55 s each on one H100.", "HSE06 search for a lower electronic state in our DFT code, 4 runs (70 atoms): 28 to 87 s each on one H100.", "r²SCAN+rVV10 search for a lower electronic state in our DFT code, 3 runs (70 atoms): 295 to 2,262 s each on 16 vCPUs (Intel Xeon).", "screened hybrid single point in our DFT code (72 atoms): 30 s on one H200.", "screened hybrid single point with a search for a lower electronic state in our DFT code, 3 runs (70 atoms): 46 to 107 s each on one H100.", "rev-vdW-DF2 single point in our DFT code (72 atoms): 29 s on 16 vCPUs (AMD EPYC).", "rev-vdW-DF2 relaxation with a search for a lower electronic state in our DFT code, 3 runs (70 atoms): 62 to 217 s each on 16 vCPUs (AMD EPYC, Intel Xeon).", "r²SCAN+rVV10 spin–orbit single point in our DFT code (72 atoms): 15 s on one H200.", "r²SCAN+rVV10 spin–orbit single point with a search for a lower electronic state in our DFT code, 3 runs (70 atoms): 11 to 36 s each on one H100."]}